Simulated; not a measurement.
{"series": "OH replaced by X (9.2 per nm², or 3/4 for each (1×1) cell of the unreconstructed face), on 4H-SiC(0001), with one OH on each top Si atom", "what_changes": "the halogen X", "about": "These values are gathered from the members' own records, and the series may have further members that aren't given here. A pair of members is compared in the methods that have both. The methods disagree on it if two put it in opposite orders, each by more than any stated margin, and it's otherwise too close to tell if one is within that margin. Signs are counted likewise. A percentage is null where the mean size is within the margin. Agreement between methods doesn't show that they're right.", "quantities": [{"quantity": "the mean energy of OH(surface) + HX(g) → X(surface) + H₂O(g), in eV", "methods_and_checks": ["r²SCAN+rVV10, on the lowest structures that a search on learned potentials and DFT's relaxations found. A mean or a change counts from the starting surface. RPBE, rev-vdW-DF2 and HSE06 are single points on the r²SCAN+rVV10 structures and lattice, and of those only rev-vdW-DF2 has dispersion. The cell keeps the untreated lattice, so a modified layer can be strained. Energies have no zero-point, thermal or spin–orbit terms, and none is a barrier. Against measurements, r²SCAN+rVV10 overbound atoms on metals by a mean 12% of their bonds (28% for halogens), where RPBE erred by 5%, and its shifts of levels were off by 38%. Both missed our marks. No binding energy was checked on a semiconductor. "]}, {"quantity": "the rise of the vacuum level over the slab's inside, in eV", "methods_and_checks": ["r²SCAN+rVV10, on the lowest structures that a search on learned potentials and DFT's relaxations found. A mean or a change counts from the starting surface. RPBE, rev-vdW-DF2 and HSE06 are single points on the r²SCAN+rVV10 structures and lattice, and of those only rev-vdW-DF2 has dispersion. The cell keeps the untreated lattice, so a modified layer can be strained. Energies have no zero-point, thermal or spin–orbit terms, and none is a barrier. Against measurements, r²SCAN+rVV10 overbound atoms on metals by a mean 12% of their bonds (28% for halogens), where RPBE erred by 5%, and its shifts of levels were off by 38%. Both missed our marks. No binding energy was checked on a semiconductor. A rebuilt layer's shift of levels depends on the structure that its search ended in, which all the methods share. In 76 such layers a second search moved it by a mean 22% (0.24 eV) in r²SCAN+rVV10, and by up to 2 eV, with a change of sign. It moved 78 plain overlayers' shifts by a mean 4%, and seven of those by 0.05 to 0.5 eV."], "members": [{"member": "F", "note": "Its own record lists a doubt.", "RPBE": 1.57, "rev-vdW-DF2": 1.57, "HSE06": 1.69}, {"member": "Cl", "note": "Its own record lists a doubt.", "RPBE": 0.79, "rev-vdW-DF2": 0.78, "HSE06": 0.82}]}, {"quantity": "the energy to take off SiX(g), in eV", "methods_and_checks": ["r²SCAN+rVV10. Each value is one local removal from the lowest structure that a search found, with ligands from within 5 Å. What stays behind was only relaxed, so a value is an upper bound, and can jump by several eV between members with the atom that was within reach and how well its hole heals. All the methods share those structures, so their agreement doesn't make such a jump a trend in etching. None has been checked against a measurement. RPBE, rev-vdW-DF2 and HSE06 are single points on the r²SCAN+rVV10 structures and lattice, and of those only rev-vdW-DF2 has dispersion. The cell keeps the untreated lattice, so a modified layer can be strained. Energies have no zero-point, thermal or spin–orbit terms, and none is a barrier."], "members": [{"member": "F", "note": "Bonds cut: 3 C–Si. It had 1 of its 1 ligand already. For this product no atom was tried with its neighbours' ligands, which could cost less. Its own record lists a doubt.", "RPBE": 8.36, "rev-vdW-DF2": 9.28, "HSE06": 9.48}, {"member": "Cl", "note": "Bonds cut: 3 C–Si. It had 1 of its 1 ligand already. For this product no atom was tried with its neighbours' ligands, which could cost less. Its own record lists a doubt.", "RPBE": 6.75, "rev-vdW-DF2": 8.24, "HSE06": 8.2}]}, {"quantity": "the energy to take off SiX₄(g), in eV", "methods_and_checks": ["r²SCAN+rVV10. Each value is one local removal from the lowest structure that a search found, with ligands from within 5 Å. What stays behind was only relaxed, so a value is an upper bound, and can jump by several eV between members with the atom that was within reach and how well its hole heals. All the methods share those structures, so their agreement doesn't make such a jump a trend in etching. None has been checked against a measurement. RPBE, rev-vdW-DF2 and HSE06 are single points on the r²SCAN+rVV10 structures and lattice, and of those only rev-vdW-DF2 has dispersion. The cell keeps the untreated lattice, so a modified layer can be strained. Energies have no zero-point, thermal or spin–orbit terms, and none is a barrier."], "members": [{"member": "F", "note": "Bonds cut: 3 C–Si and 3 Si–F. It had 1 of its 4 ligands, and took 3 from other atoms. Its own record lists a doubt.", "RPBE": 7.31, "rev-vdW-DF2": 8.52, "HSE06": 8.52}, {"member": "Cl", "note": "Bonds cut: 3 C–Si and 3 Si–Cl. It had 1 of its 4 ligands, and took 3 from other atoms. Its own record lists a doubt.", "RPBE": 3.24, "rev-vdW-DF2": 6.25, "HSE06": 5.64}]}, {"quantity": "the energy to take off CX₄(g), in eV", "methods_and_checks": ["r²SCAN+rVV10. Each value is one local removal from the lowest structure that a search found, with ligands from within 5 Å. What stays behind was only relaxed, so a value is an upper bound, and can jump by several eV between members with the atom that was within reach and how well its hole heals. All the methods share those structures, so their agreement doesn't make such a jump a trend in etching. None has been checked against a measurement. RPBE, rev-vdW-DF2 and HSE06 are single points on the r²SCAN+rVV10 structures and lattice, and of those only rev-vdW-DF2 has dispersion. The cell keeps the untreated lattice, so a modified layer can be strained. Energies have no zero-point, thermal or spin–orbit terms, and none is a barrier."], "members": [{"member": "F", "note": "Bonds cut: 4 C–Si and 4 Si–F. It had none of its 4 ligands, and took 4 from other atoms. Its own record lists a doubt.", "RPBE": 12.96, "rev-vdW-DF2": 14.33, "HSE06": 14.54}, {"member": "Cl", "note": "Bonds cut: 4 C–Si and 4 Si–Cl. It had none of its 4 ligands, and took 4 from other atoms. Its own record lists a doubt.", "RPBE": 8.62, "rev-vdW-DF2": 11.34, "HSE06": 11.31}]}]}